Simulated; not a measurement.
{"formula": "NbVPd14", "space_group": "P4/mmm", "property": "orbital make-up of the electronic states", "method": {"name": "r²SCAN, with Löwdin's projections of the states", "program": "our DFT code", "known_error": "In our tests on 61 crystals, our DFT code and VASP agreed within 0.05 eV on a centre and 1 point on a share nine times in ten, but another choice of orbitals often changes a share by 10 to 60% of itself, and typically moves a centre by 0.1 eV, or by 0.3 for an early metal's d and 0.7 for a metal's p."}, "notes": ["Our DFT code projects the states on free atoms' orbitals, made orthogonal by Löwdin's method, and our own script averages over energy, so counts and shares are approximate.", "A shell's centre is the mean energy of the middle 80% of its filled states, over all its element's atoms, and its marks are the means around their 10% and 90% points. Its count includes its share of the bonds, so a formally empty shell has one too.", "Energies are from the Fermi level, and states are counted down to −12 eV, or −17 for Nb 4d and V 3d. A shell may have gaps between its marks, so its centre is a mean and needn't be a level. Weight in a distant band can pull a mark far out, and the centre too.", "Densities of states are of both spins, and are converged to about 5%, except beside narrow peaks and in dips. Those at the Fermi level are averaged over about 0.1 eV, so beside a steep edge they take in its tail.", "The rest of the states lies in shells that aren't named, such as most elements' outer s, or in no orbital, as between the atoms. Most metals' empty p shells aren't projected on, so their neighbours' counts and shares take in part of that weight.", "The remaining notes are on the crystal's structure and ground state.", "r²SCAN can give a metal moments that are too large, or that the real one lacks, and can choose the wrong order."], "values": {"filled_shells": {"Nb 4d": {"electrons_per_atom": 3.9, "centre_eV": -3.35, "lower_mark_eV": -5.3, "upper_mark_eV": -0.8}, "V 3d": {"electrons_per_atom": 3.6, "centre_eV": -2.12, "lower_mark_eV": -4.7, "upper_mark_eV": -0.3}, "Pd 4d": {"electrons_per_atom": 9.3, "centre_eV": -2.78, "lower_mark_eV": -4.8, "upper_mark_eV": -0.7}}, "states_at_the_fermi_level_per_eV_per_atom": 0.92, "mean_states_per_eV_per_atom_in_ranges_from_the_fermi_level": {"−1.5 to 0 eV": 1.43, "−0.3 to 0 eV": 1.17, "0 to 0.3 eV": 0.67, "0 to 1.5 eV": 0.6}, "shares_at_the_fermi_level_percent": {"Pd 4d": 74, "V 3d": 9, "Nb 4d": 4, "the rest": 12}, "states_at_the_fermi_level_per_eV_per_atom_of_its_element": {"Nb 4d": 0.65, "V 3d": 1.39, "Pd 4d": 0.78}}, "structure": {"cell": {"a": 5.534, "c": 7.798}, "sites": [["Nb", "1a", 0, 0, 0], ["V", "1c", 0.5, 0.5, 0], ["Pd", "1b", 0, 0, 0.5], ["Pd", "1d", 0.5, 0.5, 0.5], ["Pd", "2e", 0, 0.5, 0.5], ["Pd", "2f", 0, 0.5, 0], ["Pd", "8r", 0.251, 0.251, 0.2418]], "relaxed_in": "r²SCAN", "starting_structure": "a calculated one from the Alexandria database"}, "ground_state": {"method": "r²SCAN", "program": "our DFT code", "energy_above_hull_meV_per_atom": 31, "magnetic_order": "antiferromagnetic"}, "notes_on_the_results": {"notes": ["Within 1.5 eV of the Fermi level the density of states, per eV and atom and averaged over about 0.1 eV, is highest (1.77) at the lower end of that range. Within 1.5 eV of the Fermi level it is lowest (0.40) at +1.05 eV."]}, "run_times": {"this_property": ["Our DFT code, r²SCAN single point with density of states, 2 runs (32 atoms, 5×5×5 k-mesh, 10×10×10 k-mesh for the density of states, spin-polarised): 5.3 to 7.0 min each on 16 vCPUs (Intel Xeon)."]}}